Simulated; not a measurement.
{"formula": "YHfF7", "space_group": "P2_1", "property": "piezoelectric response", "method": {"name": "r²SCAN, from the Berry phases and stresses of strained cells, the Born charges and the vibrations at Γ, at 0 K", "program": "dft", "known_error": "In our tests of r²SCAN on three crystals like wurtzite, d₃₃ was 2 to 20% from the measured one, and a soft crystal's coefficients, or those whose electrons' and atoms' parts largely cancel, can be much further off."}, "notes": ["The coefficients are the independent ones of one domain, in Voigt's notation, with x along a and y in the plane of a and b. e is for a held strain, and d for a free crystal. Both change sign in the inverted crystal.", "The values leave out spin–orbit coupling.", "The remaining notes are on the crystal's structure and ground state.", "The gap of a halide in r²SCAN is typically 25 to 35% too narrow, by our tests."], "caution": "Some of these results are doubtful; see the notes after them.", "values": {"largest_longitudinal_e_C_per_m2": null, "largest_longitudinal_d_pC_per_N": null, "largest_shear_d_pC_per_N": null, "size_of_hydrostatic_d_pC_per_N": null, "largest_longitudinal_g_mV_m_per_N": null, "largest_thickness_coupling_k2_percent": null, "largest_shear_thickness_coupling_k2_percent": null, "largest_clamped_film_e31f_C_per_m2": null, "largest_harvesting_figure_GPa": null, "e_C_per_m2": null, "d_pC_per_N": null}, "structure": {"cell": {"a": 6.021, "b": 5.748, "c": 8.196, "beta": 103.04}, "sites": [["Y", "2a", 0.153, 0, 0.1872], ["Hf", "2a", 0.3154, 0.9922, 0.7256], ["F", "2a", 0.04, 0.2955, 0.0186], ["F", "2a", 0.0686, 0.2299, 0.7086], ["F", "2a", 0.0999, 0.7222, 0.7089], ["F", "2a", 0.2662, -0.0019, 0.4767], ["F", "2a", 0.3629, 0.9898, 0.9748], ["F", "2a", 0.4395, 0.2535, 0.2655], ["F", "2a", 0.4337, 0.729, 0.2546]], "relaxed_in": "r²SCAN", "starting_structure": "a calculated one from the Materials Project"}, "ground_state": {"method": "r²SCAN", "program": "dft", "energy_above_hull_meV_per_atom": 14, "magnetic_order": "none"}, "notes_on_the_results": {"notes": ["The numbers that follow are only as calculated, and are too unsure to count as results. A small error in the forces would change the coefficients e by more than a quarter, mostly through the vibration at 32 cm⁻¹. That vibration's kinetic energy is 97% F.", "Piezoelectric stress coefficients, with x along a and y in the plane of a and b: e₁₄ = −0.05, e₁₆ = 0.23, e₂₁ = 0.12, e₂₂ = 0.15, e₂₃ = 0.02, e₂₅ = −0.07, e₃₄ = 0.01 and e₃₆ = 0.02 C/m². Strain coefficients, for a free crystal, as calculated but too unsure to count: d₁₄ = −2.3, d₁₆ = 3.0, d₂₁ = −0.6, d₂₂ = 3.5, d₂₃ = −0.4, d₂₅ = −4.8, d₃₄ = 0.3 and d₃₆ = 0.2 pC/N.", "Elastic constants, with the atoms free and no field: C₁₁ = 106, C₁₂ = 64.4, C₁₃ = 26.8, C₂₂ = 75.9, C₂₃ = 18.9, C₃₃ = 139, C₄₄ = 28.4, C₅₅ = 25.1, C₆₆ = 79.9, C₁₅ = 7.2, C₂₅ = 14.5, C₃₅ = −6.6 and C₄₆ = 4.0 GPa.", "The longitudinal e is largest in size along (x, y, z) = (−0.73, 0.67, 0.14), at +0.26 C/m². Of that, −0.01 comes from the electrons with the atoms held, and +0.27 from the atoms' shifts.", "A plate's most nearly longitudinal thickness vibration has a coupling k² of up to 0.6%, with the plate's normal along (x, y, z) = (−0.74, 0.62, 0.25). Along it, the static permittivity with the cell held is 7.9, and the stiffness against stretching is 139 GPa. A shear thickness vibration's k² is too unsure to count as a result, since a small error in the forces would change it by more than a quarter.", "In a film that its substrate holds in the plane, the transverse coefficient e₃₁,f, which is the charge on its faces for a stretch in the plane, is up to 0.14 C/m² in size, with the film's normal along (x, y, z) = (0.47, 0.69, 0.55). With that normal, e₃₁,f is +0.14 C/m² for a stretch along (x, y, z) = (−0.45, −0.35, 0.82), against −0.03 for one across that. Of the +0.14, 0.00 comes from the electrons with the atoms held, and +0.14 from the atoms' shifts, to which the vibration at 32 cm⁻¹ (97% F, by kinetic energy) gives +0.13. The harvesting figure e₃₁,f²/ε is up to 0.32 GPa, with the normal along (x, y, z) = (0.48, 0.67, 0.57), where the film's relative permittivity is 7.0.", "The strain coefficients d are too unsure to count one by one, since together they would change by more than a quarter with C₁₁, C₂₂, … C₆₆ each 1 GPa stiffer and the vibrations stiffer by their likely error. Most of that change comes from the vibrations, the lowest of which is at 32 cm⁻¹. So stiffened, the largest longitudinal d would be 1.7 pC/N, a plate's largest voltage coefficient g would be 24.4 mV m/N and the largest shear coefficient would be 2.7 pC/N. The hydrostatic coefficient is too unsure to count as a result, since a small error in the forces would change it by more than a quarter. The least principal strain coefficient for a field along the polar axis is too unsure to count as a result, since a small error in the forces would change it by more than a quarter.", "Those oversensitive figures came out as follows: the shear k² 1.0%, the largest longitudinal d 3.5 pC/N, a plate's largest g 51.3 mV m/N, the largest shear coefficient 5.2 pC/N, the hydrostatic coefficient 2.5 pC/N and the least principal strain coefficient −2.9 pC/N."]}, "run_times": {"this_property": ["r²SCAN DFPT Γ-point phonons, permittivity and Born charges with their ground state (18 atoms, 36 k-points, further k-points of its own for the field's response): 5 s on one H100 GPU.", "r²SCAN single point with Berry-phase polarisation, 9 runs (18 atoms, 60 k-points): 24 to 42 s each on 4 vCPUs, summing to 4.8 min.", "Together these used 19 vCPU-minutes and 5 s of an H100."]}}